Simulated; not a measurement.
{"formula": "Mg5(BO3)3F", "space_group": "Pnma", "property": "orbital make-up of the electronic states", "method": {"name": "r²SCAN, with Löwdin's projections of the states", "program": "our DFT code", "known_error": "In our tests on 61 crystals, our DFT code and VASP agreed within 0.05 eV on a centre and 1 point on a share nine times in ten, but another choice of orbitals often changes a share by 10 to 60% of itself, and typically moves a centre by 0.1 eV, or by 0.3 for an early metal's d and 0.7 for a metal's p."}, "notes": ["Our DFT code projects the states on free atoms' orbitals, made orthogonal by Löwdin's method, and our own script averages over energy, so counts and shares are approximate.", "A shell's centre is the mean energy of the middle 80% of its filled states, over all its element's atoms, and its marks are the means around their 10% and 90% points. Its count includes its share of the bonds, so a formally empty shell has one too.", "What a shell has below the lowest energy that is counted, as in the 2s bands of N, O and F, is left out, so its count can be short.", "Energies are from the valence-band top, and states are counted down to −12 eV. A shell may have gaps between its marks, so its centre is a mean and needn't be a level. Weight in a distant band can pull a mark far out, and the centre too.", "The shares of the highest filled and the lowest empty state are means over any states that are degenerate with them. Those within 0.3 eV can differ, since a flatter band nearby can outweigh that state.", "The remaining notes are on the crystal's structure and ground state.", "The gap in r²SCAN is typically 20 to 30% too narrow, by our tests."], "caution": "Some of these results are doubtful; see the notes after them.", "values": {"filled_shells": {"B 2p": {"electrons_per_atom": 1.0, "centre_eV": -4.37, "lower_mark_eV": -5.5, "upper_mark_eV": -2.6}, "O 2p": {"electrons_per_atom": 5.2, "centre_eV": -2.54, "lower_mark_eV": -5.5, "upper_mark_eV": -0.5}, "F 2p": {"electrons_per_atom": 5.8, "centre_eV": -4.08, "lower_mark_eV": -5.3, "upper_mark_eV": -2.4}}, "shares_within_0.3_eV_of_the_valence_band_top_percent": {"O 2p": 98, "the rest": 2}, "shares_within_0.3_eV_of_the_conduction_band_bottom_percent": {"O 2p": 2, "the rest": 98}, "shares_of_the_highest_filled_state_percent": {"O 2p": 99, "the rest": 1}, "shares_of_the_lowest_empty_state_percent": {"the rest": 100}}, "structure": {"cell": {"a": 10.046, "b": 14.822, "c": 4.528}, "sites": [["Mg", "4c", 0.0808, 0.25, 0.0027], ["Mg", "8d", 0.1312, 0.0571, 0.4996], ["Mg", "8d", 0.1515, 0.6487, 0.4891], ["B", "4c", 0.2223, 0.25, 0.4538], ["B", "8d", 0.0743, 0.576, 0.0354], ["O", "4c", 0.2537, 0.25, 0.7486], ["O", "8d", 0.0079, 0.1352, 0.8112], ["O", "8d", 0.0542, 0.5546, 0.7431], ["O", "8d", 0.1845, 0.5455, 0.194], ["O", "8d", 0.2007, 0.171, 0.2975], ["F", "4c", 0.4427, 0.25, 0.1849]], "relaxed_in": "r²SCAN", "starting_structure": "a calculated one from the Materials Project"}, "ground_state": {"method": "r²SCAN", "program": "our DFT code", "energy_above_hull_meV_per_atom": 0, "magnetic_order": "none"}, "notes_on_the_results": {"notes": ["The rest of the states lies in shells that aren't named, such as most elements' outer s, or in no orbital, as between the atoms. At the conduction-band bottom it is so large that the named shells are a poor description. Most metals' empty p shells aren't projected on, so their neighbours' counts and shares take in part of that weight."]}, "run_times": {"this_property": ["Our DFT code, r²SCAN single point with density of states (72 atoms, 54 k-points, 288-point k-mesh for the density of states): 2.7 min on 16 vCPUs (AMD EPYC)."]}}